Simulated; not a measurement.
{"formula": "Cs3RbOCl2", "space_group": "Immm", "property": "spin–orbit splittings at the band edges", "method": {"name": "r²SCAN with spin–orbit coupling", "program": "dft", "known_error": "In our tests on 11 semiconductors with no atom heavier than tellurium, r²SCAN's split-off energies were typically 5% under the measured ones (in Carrier and Wei, arXiv:cond-mat/0403409), while its gaps are usually too narrow, and its spin splittings have had only one test against measurement (Sakano et al., arXiv:1205.3005)."}, "notes": ["The bands, and so the gap, were made self-consistent with spin–orbit coupling, with no atom moved.", "The crystal has an inversion, which with time reversal keeps every level twofold, so no band's spins are split."], "caution": "The crystal's structure or ground state is in some doubt; see the notes after the results.", "structure": {"cell": {"a": 5.406, "b": 5.592, "c": 17.289}, "sites": [["Cs", "2a", 0, 0, 0], ["Cs", "4j", 0.5, 0, 0.3409], ["Rb", "2c", 0.5, 0.5, 0], ["O", "2d", 0.5, 0, 0.5], ["Cl", "4j", 0.5, 0, 0.135]], "relaxed_in": "r²SCAN+rVV10", "starting_structure": "a calculated one from the Alexandria database"}, "values": {"r²SCAN_gap_without_the_coupling_eV": 0.92, "r²SCAN_gap_with_the_coupling_eV": 0.92, "valence_top_at": "Γ", "conduction_bottom_at": "Γ", "valence_spin_splitting_meV": 0, "valence_spin_splitting_coefficient_α_eV_Å": 0, "conduction_spin_splitting_meV": 0, "conduction_spin_splitting_coefficient_α_eV_Å": 0}, "ground_state": {"method": "r²SCAN+rVV10", "program": "dft", "energy_above_hull_meV_per_atom": 58, "magnetic_order": "none"}, "notes_on_the_results": {"notes": ["Without the coupling, neither edge is a threefold level that lies clear of the other bands, so no split-off energy is given.", "The remaining notes are on the crystal's structure and ground state.", "At its size, the gap in r²SCAN+rVV10 is typically 20 to 40% too narrow, by our tests, and can be under half the real one."]}, "run_times": {"this_property": ["r²SCAN single point, 2 runs (7 atoms): 7 s (36 k-points) and 7 s (147 k-points) on 4 vCPUs.", "r²SCAN single point with band energies, 2 runs (7 atoms, 120 k-points): 18 s (bands at 4 k-points) and 40 s (bands at 91 k-points) on 4 vCPUs (Intel Xeon).", "r²SCAN+SOC single point with band energies (7 atoms, 64 k-points, with a search for the band edges over many further k-points): 12 s on 16 vCPUs (Intel Xeon).", "Together these used 8.0 vCPU-minutes."]}}